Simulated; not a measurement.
{"formula": "Al(NH3)2F3", "space_group": "C2/m", "property": "refractive index and optical absorption", "method": {"name": "r²SCAN+rVV10 by independent particles, moved to HSE06's gap, without excitons, local fields, phonons or spin–orbit coupling", "program": "dft", "known_error": "In our tests on 54 crystals with direct gaps over 1.2 eV, it missed the refractive index measured below the gap by 3% on average, while Abbe numbers were about a quarter too high, and absorption near the edge was often only half the measured."}, "notes": ["Local fields would lower the index and the absorption most for light polarised perpendicular to its chains.", "The onsets rest on HSE06's gap, which is too narrow in such halides, and leave out excitons, which lower a real edge and so take back part of that error. In our tests on five, that gap lay from 1.5 eV under the measured edge of absorption to 0.3 above it.", "The remaining notes are on the crystal's structure and ground state.", "The gap in r²SCAN+rVV10 is typically 20 to 30% too narrow, by our tests."], "structure": {"cell": {"a": 9.75, "b": 3.748, "c": 6.767, "beta": 132.24}, "sites": [["Al", "2a", 0, 0, 0], ["N", "4i", 0.276, 0, 0.2784], ["H", "4i", 0.3309, 0, 0.47], ["H", "8j", 0.1658, 0.2864, 0.7356], ["F", "2b", 0, 0.5, 0], ["F", "4i", 0.0122, 0, 0.75]], "relaxed_in": "r²SCAN+rVV10", "starting_structure": "a calculated one from the Materials Project"}, "values": {"refractive_index_at_long_wavelengths": 1.46, "electronic_permittivity": 2.12, "refractive_index_at_589_nm": 1.46, "refractive_index_at_589_nm_by_polarisation": {"at 61° from c": 1.45, "along b": 1.47, "at 18° from a": 1.47}, "birefringence_at_long_wavelengths": 0.02, "birefringence_at_589_nm": 0.02, "abbe_number": 110, "onset_of_direct_absorption_at_1_per_μm_eV": 8.2, "onset_above_band_gap_eV": 0.05, "onset_of_direct_absorption_at_10_per_μm_eV": 9.77, "direct_absorption_at_589_nm_per_μm": 0, "efficiency_of_an_ideal_solar_cell_0.5_μm_thick_by_direct_absorption_percent": 0.0}, "ground_state": {"method": "r²SCAN+rVV10", "program": "dft", "energy_above_hull_meV_per_atom": 3, "magnetic_order": "none"}, "notes_on_the_results": {"notes": ["Every transition is moved up by 1.38 eV, which makes the least direct gap 8.16 eV, as in HSE06. That is also its band gap.", "The transition across r²SCAN+rVV10's least direct gap, at Γ, is allowed: its Kane energy 2|p|²/m is 2.58 eV, as a mean over polarisations.", "Some polarisation reaches 1 per μm at 8.16 eV, and at 9.54 eV all of them do, a spread of 1.38 eV. The first polarisation lies perpendicular to the bc plane and the last along c, 89° apart."]}, "run_times": {"this_property": ["HSE06 single point with band energies (12 atoms, 75 k-points, bands at 1 k-point): 7 s on 16 vCPUs (Intel Xeon).", "r²SCAN+rVV10 single point with independent-particle optics (12 atoms, 160 k-points, 80-point k-mesh for the optics, 49 bands, k·p interpolation between the k-points): 27 s on 4 vCPUs (Intel Xeon).", "r²SCAN+rVV10 single point with independent-particle optics (12 atoms, 160 k-points, 1 k-point for the optics, 21 empty bands): 15 s on 4 vCPUs (Intel Xeon).", "Together these used 4.7 vCPU-minutes."]}}